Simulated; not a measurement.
{"formula": "Pd5AlGe", "space_group": "P4/mmm", "property": "optical response and colour of a metal", "method": {"name": "r²SCAN", "program": "dft", "known_error": "In our tests on 21 metals, its reflectance near 633 nm missed the measured one by 4 percentage points in the median, but by 19 to 28 in copper, TiN and AuAl₂, and in an earlier test by 38 in VN."}, "notes": ["The spectrum is that of independent particles, without local fields or spin–orbit coupling. The free electrons' damping isn't calculated, but taken as 0.1 eV. The transitions between bands are smeared by 0.1 eV, and their lifetimes, which would smooth peaks and dips, are left out.", "A reflectance is a flat surface's at normal incidence, and the colour is that of its mirror reflection in daylight. They and ε are means over polarisations. The film is free-standing and has that mean ε, and the sunlight is AM1.5G. The sphere is far smaller than the wavelength, and a value for a range is a mean over photon energy.", "The lowest plasmon is taken as the first energy at which ε₁ rises through zero with an ε₂ under 2, or under 5 if that zero is sharp."], "values": {"unscreened_plasma_energy_of_free_electrons_eV": 5.26, "least_unscreened_plasma_energy_over_polarisations_eV": 4.99, "polarisation_of_plasmon_and_onset": "along c", "lowest_plasmon_eV": null, "interband_onset_eV": null, "reflectance_percent": {"450 nm": 62, "550 nm": 65, "633 nm": 65, "650 nm": 64}, "permittivity_at_633_nm": {"ε1": -7.2, "ε2": 31}, "interband_ε2": {"0.5 eV": 15, "0.75 eV": 19, "1 eV": 23, "1.25 eV": 37, "1.5 eV": 28, "2 eV": 29, "3 eV": 9.6, "5 eV": 4.9}, "plasmonic_quality_−ε1/ε2_at_633_nm": 0.24, "colour_CIELAB": {"L*": 84, "a*": -1, "b*": 3, "C*": 3}, "sunlight_absorbed_by_an_opaque_piece_percent": 38, "daylight_through_a_10_nm_film_percent": 18, "width_of_hyperbolic_range_eV": 0.0, "absorption_of_a_small_sphere_in_water_um2_per_um3": {"400 to 700 nm": 16, "700 to 1350 nm": 4.4}, "mean_interband_ε2_from_800_to_2500_nm": 25}, "structure": {"cell": {"a": 3.968, "c": 6.791}, "sites": [["Pd", "1a", 0, 0, 0], ["Pd", "4i", 0, 0.5, 0.2769], ["Al", "1c", 0.5, 0.5, 0], ["Ge", "1b", 0, 0, 0.5]], "relaxed_in": "r²SCAN", "starting_structure": "a calculated one from the Alexandria database"}, "ground_state": {"method": "r²SCAN", "program": "dft", "energy_above_hull_meV_per_atom": 17, "magnetic_order": "none"}, "notes_on_the_results": {"notes": ["The free electrons' plasma energy is 5.26 eV (5.0 across c and 5.8 along c). The plasmon is given for light polarised along c, where the crystal conducts best. That polarisation's ε₁ first rises through zero at 0.94 eV, but with an ε₂ of 25 that is too damped to count as a plasmon. That polarisation has no plasmon up to 24 eV.", "Up to 8 eV, the mean ε₂ of the transitions between bands has local peaks of 38 at 1.3 eV and 33 at 1.8 eV. For light polarised along c, the ε₂ of the transitions between bands is already over 1 at 0.3 eV, the lowest energy that is looked at, so no onset is given.", "At 633 nm, depending on the polarisation, it reflects 64% across c and 67% along c, a contrast of 3 points.", "The absorption of a small sphere of it in water has no strong, clear peak between 0.5 and 5 eV, but rises to 84 μm² per μm³ by 5 eV. The sphere's plasmon needs ε₁ near −3.5 and a small ε₂.", "From 1.32 eV to 1.88 eV, ε₁ is negative for one polarisation and positive for another, and that is the widest of several such stretches. But to count as hyperbolic it has to be larger in size than ε₂ in both, and no such range is 0.05 eV wide. Within that stretch it comes nearest at 1.60 eV, where ε is 5.9 + 25i across c and −6.9 + 30i along c."]}, "run_times": {"this_property": ["r²SCAN single point with independent-particle optics (7 atoms, 576 k-points, 58 empty bands, k·p interpolation between the k-points): 7.9 min on 4 vCPUs (AMD EPYC)."]}}